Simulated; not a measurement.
{"step": "MoCl5* → MoCl4* + Cl*", "face": "hexagonal MoSi₂(10-11)", "about": "Part of a network of reactions for the thermal atomic layer deposition of MoSi2 on itself. The slab was cut from the crystal at rev-vdW-DF2's lattice (a = 4.612, c = 6.600 Å), and is 6.8 Å thick, with its lowest 45% of atoms held and Si outermost. In rev-vdW-DF2 it had the lowest surface energy, by only 0.7%, of 24 endings of 6 low-index faces that aren't polar, each in its smallest cell, at chemical potentials midway between those of the film's equilibria with its two neighbouring solids. In rev-vdW-DF2's tests of this slab with Cl, CO and an adatom, a finer k-mesh than the energies' moved an energy of adsorption by up to 0.02 eV (1.5%), a wider cell (where the site was the same) by 0.02 eV (1.3%), and more held layers by 0.03 eV (2.0%), where the percentages are of those energies' mean size. The solid MoSi2 of a cycle's reactions is the usual form, against which this one's static energy is +0.028 eV an atom in rev-vdW-DF2. The film is taken to be this form of the crystal, though it may grow in another, or be amorphous.", "method": "Plane-wave PAW DFT in our DFT code. rev-vdW-DF2 made the structures and vibrations, from starts that learned potentials proposed, and r²SCAN+rVV10, optB88-vdW and RPBE are single points on those structures. optB88-vdW is close kin to rev-vdW-DF2, so their agreement shows little, and RPBE has no dispersion, so it binds large fragments too weakly. A star marks what is adsorbed. Each fragment is alone in its cell on a clean face, where a film that grows is crowded and rough. Energies are electronic, with no zero-point energy unless they say so. The slab is Mo18Si42, with its lowest 27 atoms held, in a cell of 1.07 nm² by 25 Å, with a dipole correction. Its k-mesh is 2×2 shifted for structures and 3×3 for energies, which are extrapolated from a Gaussian smearing of 0.2 eV. Each energy had a search for lower electronic states. rev-vdW-DF2's also tested for a magnet, and the other methods have spin only where it found one. Wavenumbers are with the slab held still, so by the reduced mass the stretch of a bond to one of its atoms is too low, by up to about half where that atom is much the lighter. Reactants and products are each at their lowest found, and apart, from runs that aren't among those timed here. For a metal complex that any cycle doses, a whole silane, H2, O2, O3 and N2O, that is only among the forms in which it lands from the gas. Free molecules and solids were relaxed in rev-vdW-DF2 too, in cells and meshes of their own, and each method has one cutoff for them and the slab. Atoms count as bonded within 1.22 times the sum of their covalent radii plus 0.1 Å, and hollows of different stacking aren't told apart.", "search": "The learned potential PET-MAD began 18 scans and 40 guesses with the bonds half made, and refined the lowest, which it also tried at 24 other places. Another learned potential climbed from 32 copies of the lowest tops. DFT tried 4 of the lowest paths, and a lower one may exist. Moves between sites and conformers are taken to be faster than the step. One calculator jumped between all these structures, which is the likely cause of any warning on its trajectory's energy.", "known_errors": ["Against 15 barriers of small molecules on Ru, Rh, Ir and NiAl, derived from measurements (three are those of functionals that match molecular beams, one of them RPBE), the mean absolute error was 0.41 eV (46% of the mean size) in rev-vdW-DF2, 0.50 (55%) in r²SCAN+rVV10, 0.35 (39%) in optB88-vdW and 0.16 (18%) in RPBE. On average rev-vdW-DF2 put the 7 from the gas 0.56 eV (77%) too low, the 5 splittings on the surface 0.29 eV (31%) too low and the 3 recombinations 0.28 eV (22%) too high. In rev-vdW-DF2, 29 differences between them of over 0.2 eV (0.87 on average) were 58% off, and 86% had the right sign. So rev-vdW-DF2 missed our pass mark (0.2 eV and 25%, with differences under 50% off and 85% right in sign). RPBE met it. Trends between faces are barely tested. No measured case had a halogen, a precursor or a large ligand, or was on Mo or a silicide.", "In all 26 whole reactions that were checked against tabulated enthalpies (of metal halides, carbonyls and RuO₄), all four methods put the way from the gaseous precursor to the film too far uphill, by a mean 1.6 to 1.9 eV a molecule (47% to 57% of the mean size). Their spread doesn't show this error, and how it's shared among the steps is unknown.", "A random 162 steps were searched again on PET-MAD alone, about three times as hard and from another seed. In rev-vdW-DF2 its top was over 0.1 eV lower (about 14% of a typical barrier) in 24, and that much higher in 11. Only 10 of the lower ones were converged saddles that lead to the products, and those were at most 0.5 eV lower.", "As a test of the program alone, VASP made r²SCAN+rVV10 single points on the same structures for 1099 steps of smaller fragments without spin. Its barriers differed from our DFT code's by a mean 0.004 eV (0.6% of their mean size), and by at most 0.03."], "outcome": "The top is a saddle that was converged on DFT's forces, with a negative curvature along its mode. DFT relaxations from its two sides gave the structures before and after it. Those could stop at 0.05 eV/Å, so either may be a shelf and no true minimum.", "top_above_the_reactants_eV": {"rev-vdW-DF2": 0.26, "r²SCAN+rVV10": 0.33, "optB88-vdW": 0.26, "RPBE": 0.22, "range": "0.11 eV, 41% of their mean size (0.07 eV without RPBE)"}, "top_above_the_free_molecule_eV": {"rev-vdW-DF2": -2.8, "r²SCAN+rVV10": -3.15, "optB88-vdW": -2.74, "RPBE": -0.92, "range": "2.23 eV, 93% of their mean size (0.41 eV without RPBE)", "signs": "agree"}, "reaction_energy_eV": {"rev-vdW-DF2": -0.6, "r²SCAN+rVV10": -0.51, "optB88-vdW": -0.59, "RPBE": -0.67, "range": "0.16 eV, 27% of their mean size (0.09 eV without RPBE)", "signs": "agree"}, "rates": {"about": "By transition-state theory, at kT/h over the highest in free energy of the top and the two sides, with no tunnelling, diffusion or count of equivalent paths. Where two fragments meet, a constant is per site, and is to be multiplied by both coverages. The adsorbate's atoms vibrate harmonically on a rigid slab, with imaginary modes and those under 50 cm⁻¹ raised to that, which understates the entropy of what is loosely bound.", "°C": [200, 300, 400], "forward": {"rev-vdW-DF2_zero_point_change_to_the_top_eV": -0.02, "rev-vdW-DF2_prefactor_over_the_top_at_300_°C_per_s": "1.2e+13", "log10_rate_constant_per_s": {"rev-vdW-DF2": [10.5, 11.0, 11.3], "r²SCAN+rVV10": [9.8, 10.4, 10.8], "optB88-vdW": [10.5, 11.0, 11.3], "RPBE": [10.9, 11.3, 11.6], "range": [1.1, 0.9, 0.8], "range_without_RPBE": [0.7, 0.6, 0.5]}}, "backward": {"rev-vdW-DF2_zero_point_change_to_the_top_eV": -0.01, "rev-vdW-DF2_prefactor_over_the_top_at_300_°C_per_s": "2.6e+12", "log10_rate_constant_per_s": {"rev-vdW-DF2": [3.4, 5.0, 6.1], "r²SCAN+rVV10": [3.6, 5.1, 6.2], "optB88-vdW": [3.5, 5.1, 6.2], "RPBE": [3.0, 4.6, 5.8], "range": [0.6, 0.5, 0.4], "range_without_RPBE": [0.2, 0.1, 0.1]}}, "from_the_gas": {"about": "Of an ideal gas that is trapped at every collision, and then either leaves or takes this step, on 15 sites a nm².", "collisions_per_site_and_s_at_10_Pa": [4900.0, 4400.0, 4100.0], "log10_chance_per_collision": {"rev-vdW-DF2": [0.0, 0.0, 0.0], "r²SCAN+rVV10": [0.0, 0.0, 0.0], "optB88-vdW": [0.0, 0.0, 0.0], "RPBE": [0.0, 0.0, -0.1], "range": [0.0, 0.0, 0.1], "range_without_RPBE": [0.0, 0.0, 0.0]}}}, "in_rev-vdW-DF2": {"apart": {"MoCl5*": "Mo to 2 Mo and 2 Si; Cl to 1 Si (×3); Cl to 1 Mo and 1 Si", "MoCl4*": "Mo to 1 Mo and 3 Si; Cl to 1 Si; Cl to 1 Mo and 1 Si", "Cl*": "Cl to 1 Mo and 1 Si"}, "along_the_path": {"before": {"eV_against_the_top_on_the_structures_mesh": -0.23, "parting_Mo1–Cl3_Å": 2.57, "bonded": "Mo to 2 Mo and 2 Si; Cl to 1 Si (×3); Cl to 1 Mo and 1 Si"}, "top": {"eV_against_the_top_on_the_structures_mesh": 0.0, "parting_Mo1–Cl3_Å": 3.23, "bonded": "Mo to 2 Mo and 2 Si; Cl to 1 Si (×3); Cl to 1 Mo and 1 Si"}, "after": {"eV_against_the_top_on_the_structures_mesh": -0.49, "parting_Mo1–Cl3_Å": 4.58, "bonded": "Mo to 2 Mo and 2 Si; Cl to 1 Si (×3); Cl to 1 Mo and 1 Si"}}, "at_the_top": {"bonds_to_the_slab_Å": {"Mo1–Si(s)": [2.47, 2.61], "Mo1–Mo(s)": [3.2, 3.22], "Cl2–Si(s)": [2.21], "Cl3–Si(s)": [2.17], "Cl4–Si(s)": [2.43], "Cl5–Mo(s)": [2.5], "Cl5–Si(s)": [2.61]}, "own_bonds_Å": {"Mo1–Cl2": 2.56, "Mo1–Cl4": 2.46, "Mo1–Cl5": 2.41, "Mo1–Cl6": 2.33}, "bader_charge_e": -1.79, "bader_charges_e": {"Mo1": 1.11, "Cl2": -0.66, "Cl3": -0.67, "Cl4": -0.55, "Cl5": -0.54, "Cl6": -0.48}, "work_function_eV": {"clean": 5.07, "with_it": 5.47}, "d_band_centre_of_the_bonded_atoms_when_clean_eV": -0.19, "moment_of_the_cell_μB": 1.02, "largest_move_of_a_slab_atom_Å": 1.01, "wavenumbers_cm-1": "98i 64 74 76 83 94 109 130 145 157 181 205 212 256 269 276 290 347", "structure_Å": "Mo1 0.00 0.00 1.27; Cl2 -1.54 -2.04 1.53; Cl3 2.40 -2.09 1.81; Cl4 1.39 1.92 1.92; Cl5 -2.13 1.11 1.15; Cl6 -0.09 -0.30 3.58; Mo(s) 0.00 -1.18 -1.70; Mo(s) -1.29 1.72 -1.13; Si(s) 1.21 1.32 -0.42; Si(s) 1.90 -1.17 -0.09; Si(s) -2.11 -2.43 -0.57; Si(s) -4.37 0.08 0.27"}}, "doubts": ["Some of these results are doubtful; see the notes after them."], "notes_on_the_results": {"doubts": ["MoCl5* moves an atom of the slab by 0.99 Å, so it doesn't simply lie on the face as that was cut.", "MoCl4* moves an atom of the slab by 0.96 Å, so it doesn't simply lie on the face as that was cut.", "The top moves an atom of the slab by 1.01 Å, so it doesn't simply lie on the face as that was cut.", "On PET-MAD the molecule broke as it landed in 12 of 112 tries, so it probably also has a faster way to split than this one."]}, "run_times": ["a search for a fragment's poses with the learned potential PET-MAD (66 atoms): 1,134 s on 16 vCPUs (Intel Xeon).", "a search for a step's saddles with the learned potential PET-MAD (66 atoms): 1,555 s on 16 vCPUs (Intel Xeon).", "rev-vdW-DF2 search for a saddle and its ends in our DFT code, with the learned potential PET-MAD choosing the steps, 2 runs (66 atoms): 417 to 2,160 s each on 16 vCPUs (AMD EPYC, Intel Xeon).", "rev-vdW-DF2 relaxation of a slab in our DFT code (60 atoms): 35 s on 16 vCPUs (Intel Xeon).", "rev-vdW-DF2 single point on a slab in our DFT code, with a search for lower electronic states, 3 runs (60 to 66 atoms): 21 to 304 s each on 16 vCPUs (AMD EPYC, Intel Xeon).", "r²SCAN+rVV10 single point on a slab in our DFT code, with a search for lower electronic states, 2 runs (60 to 66 atoms): 94 to 327 s each on 16 vCPUs (AMD EPYC, Intel Xeon).", "optB88-vdW single point on a slab in our DFT code, with a search for lower electronic states, 2 runs (60 to 66 atoms): 38 to 255 s each on 16 vCPUs (Intel Xeon).", "RPBE single point on a slab in our DFT code, with a search for lower electronic states, 2 runs (60 to 66 atoms): 33 to 178 s each on 16 vCPUs (Intel Xeon).", "searches for saddles and their ends with a learned potential, and not DFT (66 atoms): 29 s on one shared H100.", "rev-vdW-DF2 force constants of an adsorbate by finite differences in our DFT code (66 atoms): 607 s on 16 vCPUs (AMD EPYC)."]}